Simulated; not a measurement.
{"material": "Hf0.5Zr0.5O2 with Ge on 6.25% of the cation sites, as a (001) film at 0% biaxial strain", "wanted": "its permittivity, stiffness and piezoelectric constants", "series": ["Hf0.5Zr0.5O2 with 2 X on cation sites, in a cell of 32 formula units, as a (001) film at 0% strain: the element X changes", "Fluorite oxides with 2 Ge on cation sites, in a cell of 32 formula units, as a (001) film at 0% strain: the host changes", "Hf0.5Zr0.5O2 with n Ge on cation sites, in a cell of 32 formula units, as a (001) film at 0% strain: the number n changes", "Hf0.5Zr0.5O2 with 2 Ge on cation sites, in a cell of 32 formula units, as a (001) film: the strain changes"], "method": "Plane-wave PAW DFT in our DFT code, at 0 K, in a neutral periodic cell of 32 formula units, Hf15Zr15Ge2O64, with a smooth cutoff centred at 570 eV (510 in HSE06). Structures were searched with the learned potential PET-MAD, and relaxed on the forces of r²SCAN+rVV10. The cations are in one fixed quasi-random arrangement. The search for the tetragonal phase leans against forms in which Hf and Zr lose their eighth bond, so such a form can lie lower. The film is a bulk cell with no surfaces, whose plane is held at this strain from the same composition's stress-free polar phase (positive is tensile). It can stretch and shear out of that plane. The other phases are clamped to that plane, each in the lowest of the orientations that fit it best. One that wasn't found may last in an orientation that fits less well. Values in r²SCAN, PBEsol and LDA are each relaxed again in that functional, on its own lattice. Gaps are between the last filled and the first empty level on four k-points that include Γ, after a search for lower electronic states, and HSE06's are on the r²SCAN+rVV10 structures. Optical permittivities and Born charges are by perturbation theory, on k-points that our DFT code refines. The ions' harmonic response, the stiffness and the Berry phases are by finite differences on the k-point (¼, ¼, ¼).", "definitions": "Permittivities are relative and at fixed strain, stiffnesses are at fixed field, and piezoelectric constants are the proper ones. All are those of one domain, with no part from moving walls, hopping defects or a change of phase. Axes 1, 2 and 3 are x, y and z, which lie along or near each cell's a, b and c. In the polar phase a is the long axis, and c points along the polarisation as counted from the fluorite structure. The tetragonal phase has a cell like the fluorite's, and its fourfold axis is that of its largest shift, which is usually a. d33f is along the normal of the film, with the plane across it clamped. A mean is a third of the trace. Stiffnesses are the slopes of the stress in the strained state, and C13 is that of σ3. The effective polar frequency is that at which one vibration with all the Born charges' strength would give the ions' part of the permittivity. The shifts are means along axis 3, for a field or a strain along it, and linearity is tested only there. Coordinations are Hoppe's effective ones.", "known_errors": ["Mean errors of r²SCAN+rVV10 against measurements at room temperature, with marks that were set beforehand: monoclinic and polar fluorites' static permittivity, 17% on 4 values (mark 25%); bulk yttria-stabilised zirconia's static permittivity, 21% on 4 values (mark 20%) and 44% on 1 change with doping, which misses; doped tetragonal and cubic films' static permittivity, 41% on 6 values (mark 25%), which misses; yttria-stabilised zirconia's optical permittivity, 9% on 1 value (mark 10%).", "For HfO2 and its alloys alone, the sizes were off by these amounts: static permittivity −31 to +145% (8 values).", "For ZrO2 and its alloys alone, the sizes were off by these amounts: static permittivity −11 to +27% (6 values); optical permittivity +9% (1 value).", "Laboratories differ by up to about half on these permittivities. Stiffnesses, piezoelectric constants, strained films and uncompensated vacancies weren't checked against measurements.", "Against denser k-meshes, in one or two doped cells, the semilocal permittivities, stiffnesses and e33 moved by 0.2% at most, and the shears' e by under 2%, but the one k-point splits tetragonal HfO2's two equal principal values by up to 6%.", "In 16 polar cells VASP, along our DFT code's patterns of shifts, differed on average by 2.9% in the ions' part of ε33, 3.7% in e33 and 0.6% in C33.", "In 3 doped hafnias, the standard deviation between two or three quasi-random arrangements was 0 to 2% in the monoclinic phase's mean static permittivity, 1 to 5% in the polar one's, 18 to 39% in the tetragonal one's and 7 to 43% in e33.", "In 5 doped zirconias, the standard deviation between two or three quasi-random arrangements was 0 to 1% in the monoclinic phase's mean static permittivity, 1 to 10% in the polar one's, 2 to 7% in the tetragonal one's and 3 to 32% in e33."], "doubts": ["Some of these results are doubtful; see the notes after them."], "phases": {"polar orthorhombic (Pca2₁)": {"mean_static_permittivity": {"r²SCAN+rVV10": 24.2, "r²SCAN": 25.5, "PBEsol": 25.4, "LDA": 23.6}, "static_permittivity_normal_to_the_film": {"r²SCAN+rVV10": 26.7, "r²SCAN": 28.2, "PBEsol": 27.4, "LDA": 25.3}, "static_permittivity_11_22_33": {"r²SCAN+rVV10": [19.4, 26.6, 26.7], "r²SCAN": [19.8, 28.5, 28.2], "PBEsol": [20.6, 28.1, 27.4], "LDA": [19.5, 25.8, 25.3]}, "mean_optical_permittivity": {"r²SCAN+rVV10": 4.85, "r²SCAN": 4.82, "PBEsol": 5.29, "LDA": 5.29}, "e33_C_per_m2": {"r²SCAN+rVV10": -1.77, "r²SCAN": -1.76, "PBEsol": -1.66, "LDA": -1.76}, "e31_C_per_m2": {"r²SCAN+rVV10": -2.44, "r²SCAN": -2.85, "PBEsol": -2.3, "LDA": -1.82}, "e32_C_per_m2": {"r²SCAN+rVV10": -1.86, "r²SCAN": -1.86, "PBEsol": -1.79, "LDA": -1.72}, "e15_C_per_m2": {"r²SCAN+rVV10": -0.44, "r²SCAN": -0.54, "PBEsol": -0.42, "LDA": -0.29}, "e24_C_per_m2": {"r²SCAN+rVV10": 0.78, "r²SCAN": 0.77, "PBEsol": 0.81, "LDA": 0.85}, "d33f_pm_per_V": {"r²SCAN+rVV10": -4.55, "r²SCAN": -4.58, "PBEsol": -4.43, "LDA": -4.5}, "C11_C22_C33_GPa": {"r²SCAN+rVV10": [316, 387, 390], "r²SCAN": [279, 383, 386], "PBEsol": [310, 372, 375], "LDA": [360, 393, 391]}, "C23_C13_C12_GPa": {"r²SCAN+rVV10": [133, 95, 122], "r²SCAN": [132, 80, 110], "PBEsol": [130, 97, 122], "LDA": [139, 117, 145]}, "C44_C55_C66_GPa": {"r²SCAN+rVV10": [86, 69, 112], "r²SCAN": [83, 56, 102], "PBEsol": [80, 67, 107], "LDA": [85, 80, 120]}, "gap_eV": {"r²SCAN+rVV10": 4.4, "r²SCAN": 4.43, "PBEsol": 3.73, "LDA": 3.74, "HSE06": 5.55}, "lattice_constants_A": {"r²SCAN+rVV10": [5.278, 5.018, 5.051], "r²SCAN": [5.302, 5.028, 5.065], "PBEsol": [5.267, 5.014, 5.045], "LDA": [5.214, 4.977, 5.003]}, "what_explains_them_in_r²SCAN+rVV10": {"angles_deg": [90.6, 89.9, 90.0], "volume_per_cation_site_A3": 33.44, "density_g_per_cm3": 8.093, "by_element": {"Ge": {"coordination": 5.6, "bond_A": 1.922, "bader_charge_e": 2.52, "mean_born_charge_e": 4.43, "shift_against_O_pm_per_MV_per_cm": 0.53, "shift_against_O_pm_per_percent_of_strain": -0.46}, "Hf": {"coordination": 6.5, "bond_A": 2.12, "bader_charge_e": 2.73, "mean_born_charge_e": 5.24, "shift_against_O_pm_per_MV_per_cm": 0.92, "shift_against_O_pm_per_percent_of_strain": -1.21}, "Zr": {"coordination": 6.6, "bond_A": 2.138, "bader_charge_e": 2.69, "mean_born_charge_e": 5.31, "shift_against_O_pm_per_MV_per_cm": 0.95, "shift_against_O_pm_per_percent_of_strain": -1.33}, "O": {"coordination": 3.2, "bond_A": 2.11, "bader_charge_e": -1.35, "mean_born_charge_e": -2.61}}, "mean_stress_in_the_plane_GPa": 0.1, "anions'_mean_polar_shift_A": 0.24, "effective_polar_frequency_per_cm": 297, "ions'_part_of_the_permittivity_33": {"linear": 21.9, "between fields of ±1 MV/cm": 21.9}, "with_the_ions_clamped": {"e33_C_per_m2": 0.58, "C33_GPa": 446}, "ions'_part_of_e33_C_per_m2": {"linear": -2.35, "between strains of ±0.5%": -2.35}}}, "tetragonal (P4₂/nmc)": {"orientation": "It has its fourfold axis in the film's plane.", "mean_static_permittivity": {"r²SCAN+rVV10": 42.6, "r²SCAN": 61.3, "PBEsol": 37.9, "LDA": 36.0}, "static_permittivity_normal_to_the_film": {"r²SCAN+rVV10": 46.3, "r²SCAN": 68.4, "PBEsol": 44.2, "LDA": 41.1}, "static_permittivity's_principal_values": {"r²SCAN+rVV10": [18.4, 37.4, 71.9], "r²SCAN": [18.6, 35.6, 129.7], "PBEsol": [19.6, 37.9, 56.2], "LDA": [19.0, 38.5, 50.4]}, "mean_optical_permittivity": {"r²SCAN+rVV10": 4.81, "r²SCAN": 4.78, "PBEsol": 5.24, "LDA": 5.25}, "gap_eV": {"r²SCAN+rVV10": 4.85, "r²SCAN": 4.84, "PBEsol": 4.28, "LDA": 4.29, "HSE06": 6.01}, "lattice_constants_A": {"r²SCAN+rVV10": [5.278, 5.018, 5.062], "r²SCAN": [5.302, 5.028, 5.075], "PBEsol": [5.267, 5.014, 5.057], "LDA": [5.214, 4.977, 5.013]}, "share_of_Hf_and_Zr_with_eight_bonds_of_those_that_vacancies_allow": {"r²SCAN+rVV10": 0.53, "r²SCAN": 0.47, "PBEsol": 0.5, "LDA": 0.57}, "what_explains_them_in_r²SCAN+rVV10": {"angles_deg": [90.1, 86.9, 90.0], "volume_per_cation_site_A3": 33.46, "density_g_per_cm3": 8.088, "by_element": {"Ge": {"coordination": 4.0, "bond_A": 1.783, "bader_charge_e": 2.51, "mean_born_charge_e": 3.96, "shift_against_O_pm_per_MV_per_cm": 1.69}, "Hf": {"coordination": 6.1, "bond_A": 2.11, "bader_charge_e": 2.73, "mean_born_charge_e": 5.24, "shift_against_O_pm_per_MV_per_cm": 1.73}, "Zr": {"coordination": 6.5, "bond_A": 2.142, "bader_charge_e": 2.7, "mean_born_charge_e": 5.33, "shift_against_O_pm_per_MV_per_cm": 1.96}, "O": {"coordination": 3.0, "bond_A": 2.092, "bader_charge_e": -1.35, "mean_born_charge_e": -2.6}}, "mean_stress_in_the_plane_GPa": -0.7, "anions'_mean_tetragonal_shift_along_a_b_c_A": [0.33, 0.0, 0.03], "effective_polar_frequency_per_cm": 211, "ions'_part_of_the_permittivity_33": {"linear": 41.4, "between fields of ±1 MV/cm": 44.0}}}, "monoclinic (P2₁/c)": {"orientation": "It has its long axis (when stress-free) along the film's normal and its twofold axis in the film's plane.", "mean_static_permittivity": {"r²SCAN+rVV10": 19.1, "r²SCAN": 19.5, "PBEsol": 19.9, "LDA": 18.8}, "static_permittivity_normal_to_the_film": {"r²SCAN+rVV10": 16.0, "r²SCAN": 16.5, "PBEsol": 16.7, "LDA": 15.7}, "static_permittivity's_principal_values": {"r²SCAN+rVV10": [15.9, 20.5, 20.9], "r²SCAN": [16.5, 20.9, 21.2], "PBEsol": [16.6, 21.4, 21.8], "LDA": [15.5, 20.1, 20.9]}, "mean_optical_permittivity": {"r²SCAN+rVV10": 4.75, "r²SCAN": 4.71, "PBEsol": 5.15, "LDA": 5.16}, "gap_eV": {"r²SCAN+rVV10": 3.98, "r²SCAN": 4.01, "PBEsol": 3.37, "LDA": 3.39, "HSE06": 5.1}, "lattice_constants_A": {"r²SCAN+rVV10": [5.278, 5.018, 5.251], "r²SCAN": [5.302, 5.028, 5.281], "PBEsol": [5.267, 5.014, 5.261], "LDA": [5.214, 4.977, 5.209]}, "what_explains_them_in_r²SCAN+rVV10": {"angles_deg": [98.2, 90.0, 90.0], "volume_per_cation_site_A3": 34.4, "density_g_per_cm3": 7.866, "by_element": {"Ge": {"coordination": 5.6, "bond_A": 1.931, "bader_charge_e": 2.51, "mean_born_charge_e": 4.44, "shift_against_O_pm_per_MV_per_cm": 0.64}, "Hf": {"coordination": 6.7, "bond_A": 2.128, "bader_charge_e": 2.72, "mean_born_charge_e": 5.15, "shift_against_O_pm_per_MV_per_cm": 0.42}, "Zr": {"coordination": 6.6, "bond_A": 2.136, "bader_charge_e": 2.68, "mean_born_charge_e": 5.25, "shift_against_O_pm_per_MV_per_cm": 0.46}, "O": {"coordination": 3.3, "bond_A": 2.117, "bader_charge_e": -1.34, "mean_born_charge_e": -2.58}}, "mean_stress_in_the_plane_GPa": 2.0, "effective_polar_frequency_per_cm": 340, "ions'_part_of_the_permittivity_33": {"linear": 11.5, "between fields of ±1 MV/cm": 11.5}}}}, "r²SCAN+rVV10_structure_of_the_polar_phase": {"cell_A": [[10.555, 0.0, 0.0], [0.0, 10.035, 0.0], [0.013, -0.105, 10.101]], "fractional_positions": {"Ge": "0.9682 0.0046 0.9899; 0.7809 0.5028 0.7336", "Hf": "0.9831 0.9903 0.5012; 0.0206 0.7624 0.2481; 0.9910 0.4956 0.4971; 0.0130 0.2567 0.7443; 0.7353 0.7598 0.4976; 0.7383 0.2638 0.5083; 0.5121 0.7487 0.7463; 0.5199 0.7550 0.2498; 0.4779 0.4873 0.0058; 0.4827 0.4949 0.5016; 0.5121 0.2591 0.7528; 0.2723 0.9892 0.2526; 0.2360 0.7568 0.0042; 0.2332 0.7606 0.5043; 0.2311 0.2487 0.9994", "Zr": "0.0125 0.7653 0.7575; 0.9797 0.4916 0.9977; 0.0150 0.2519 0.2481; 0.7609 0.9917 0.7503; 0.7693 0.9947 0.2444; 0.7347 0.7461 0.9910; 0.7689 0.4903 0.2562; 0.7296 0.2635 0.9979; 0.4900 0.9895 0.0002; 0.4870 0.9913 0.5031; 0.5192 0.2585 0.2571; 0.2649 0.9921 0.7570; 0.2606 0.4933 0.7521; 0.2630 0.4885 0.2517; 0.2372 0.2551 0.4996", "O": "0.8596 0.8625 0.8752; 0.8835 0.8561 0.6226; 0.8655 0.8545 0.3694; 0.9131 0.8782 0.1177; 0.9242 0.5954 0.8175; 0.8172 0.5912 0.5739; 0.9354 0.5931 0.3253; 0.8203 0.5960 0.0815; 0.8397 0.3764 0.8645; 0.8908 0.3660 0.6248; 0.8684 0.3543 0.3763; 0.8851 0.3533 0.1196; 0.9307 0.0970 0.8323; 0.8226 0.0981 0.5813; 0.9344 0.0901 0.3276; 0.8199 0.0911 0.0639; 0.6098 0.8785 0.8703; 0.6353 0.8938 0.6227; 0.6168 0.8936 0.3728; 0.6486 0.8825 0.1214; 0.6835 0.6360 0.8130; 0.5682 0.6615 0.5675; 0.6837 0.6569 0.3242; 0.5677 0.6534 0.0706; 0.5905 0.3721 0.8942; 0.6506 0.4003 0.6485; 0.6184 0.3940 0.3892; 0.6345 0.3949 0.1346; 0.6755 0.1511 0.8265; 0.5712 0.1647 0.5733; 0.6890 0.1603 0.3280; 0.5738 0.1499 0.0853; 0.3598 0.8547 0.8772; 0.3850 0.8552 0.6283; 0.3673 0.8529 0.3776; 0.3992 0.8576 0.1263; 0.4286 0.5900 0.8271; 0.3195 0.5949 0.5760; 0.4348 0.5883 0.3220; 0.3141 0.5899 0.0769; 0.3499 0.3572 0.8769; 0.3896 0.3601 0.6273; 0.3662 0.3578 0.3784; 0.3846 0.3497 0.1273; 0.4312 0.0924 0.8264; 0.3195 0.0904 0.5763; 0.4353 0.0917 0.3277; 0.3187 0.0868 0.0722; 0.0997 0.9030 0.8988; 0.1328 0.8954 0.6353; 0.1165 0.8945 0.3842; 0.1595 0.8700 0.1457; 0.1763 0.6630 0.8260; 0.0693 0.6599 0.5778; 0.1816 0.6543 0.3315; 0.0673 0.6522 0.0740; 0.1021 0.3902 0.8714; 0.1379 0.3924 0.6223; 0.1151 0.3902 0.3733; 0.1344 0.3821 0.1219; 0.1798 0.1609 0.8179; 0.0682 0.1573 0.5716; 0.1846 0.1570 0.3197; 0.0645 0.1361 0.0685"}}, "notes_on_the_results": {"doubts": ["In every method the tetragonal cell has distorted with the cell's own period, and only 47 to 57% of the Hf and Zr that could have eight bonds keep them. That can halve its permittivity.", "The methods disagree widely on the tetragonal phase's mean static permittivity: from 36.0 to 61.3."]}, "run_times": ["one phase's search with PET-MAD, and its r²SCAN+rVV10 relaxations in our DFT code, 3 runs (96 atoms): 207 to 269 s each on 4 vCPUs (AMD EPYC).", "one phase's search with PET-MAD, and its r²SCAN+rVV10 relaxations in our DFT code, 3 runs (96 atoms): 261 to 328 s each on 8 vCPUs (AMD EPYC).", "one phase's r²SCAN+rVV10 relaxations in our DFT code as a clamped film, with starts and steps from PET-MAD, 3 runs (96 atoms): 329 to 808 s each on 8 vCPUs (Intel Xeon).", "r²SCAN+rVV10 relaxations and responses to fields and strains, for 3 phases, in our DFT code (96 atoms): 3,109 s on 16 vCPUs (AMD EPYC).", "the phases relaxed again in r²SCAN, in our DFT code, with steps from PET-MAD (96 atoms): 866 s on 8 vCPUs (Intel Xeon).", "r²SCAN relaxations and responses to fields and strains, for 3 phases, in our DFT code (96 atoms): 1,810 s on 16 vCPUs (AMD EPYC).", "the phases relaxed again in PBEsol, in our DFT code, with steps from PET-MAD (96 atoms): 553 s on 8 vCPUs (Intel Xeon).", "PBEsol relaxations and responses to fields and strains, for 3 phases, in our DFT code (96 atoms): 1,962 s on 16 vCPUs (Intel Xeon).", "the phases relaxed again in LDA, in our DFT code, with steps from PET-MAD (96 atoms): 639 s on 8 vCPUs (Intel Xeon).", "LDA relaxations and responses to fields and strains, for 3 phases, in our DFT code (96 atoms): 980 s on 16 vCPUs (AMD EPYC).", "HSE06 single points in our DFT code, with a search for lower electronic states (96 atoms): 28 s on one H100."]}